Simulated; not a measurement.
{"formula": "Y3AgAu2Zn2In", "space_group": "Amm2", "property": "optical response and colour of a metal", "method": {"name": "r²SCAN", "program": "dft", "known_error": "In our tests on 21 metals, its reflectance near 633 nm missed the measured one by 4 percentage points in the median, but by 19 to 28 in copper, TiN and AuAl₂, and in an earlier test by 38 in VN."}, "notes": ["The spectrum is that of independent particles, without local fields or spin–orbit coupling. The free electrons' damping isn't calculated, but taken as 0.1 eV. The transitions between bands are smeared by 0.1 eV, and their lifetimes, which would smooth peaks and dips, are left out.", "A reflectance is a flat surface's at normal incidence, and the colour is that of its mirror reflection in daylight. They and ε are means over polarisations. The film is free-standing and has that mean ε, and the sunlight is AM1.5G. The sphere is far smaller than the wavelength, and a value for a range is a mean over photon energy. The dip is the lowest clear local minimum from 390 to 750 nm, and its place is only rough.", "r²SCAN puts the filled d bands of Au too high, so any transitions from them begin too low, in a true metal by some tenths of an eV.", "The lowest plasmon is taken as the first energy at which ε₁ rises through zero with an ε₂ under 2, or under 5 if that zero is sharp. The strongest peak of energy loss can lie far higher. Over 8 eV ε₁ often grazes zero, so the plasmon can be many eV wide, and another zero could have counted. Its energy hasn't been tested against measurement."], "values": {"unscreened_plasma_energy_of_free_electrons_eV": 3.97, "least_unscreened_plasma_energy_over_polarisations_eV": 2.77, "polarisation_of_plasmon_and_onset": "along a", "lowest_plasmon_eV": 12.7, "interband_onset_eV": null, "reflectance_percent": {"450 nm": 51, "550 nm": 56, "633 nm": 60, "650 nm": 60}, "permittivity_at_633_nm": {"ε1": -5.0, "ε2": 21}, "dip_in_reflectance": {"wavelength_nm": 420, "reflectance_percent": 46}, "interband_ε2": {"0.5 eV": 32, "0.75 eV": 34, "1 eV": 31, "1.25 eV": 23, "1.5 eV": 27, "2 eV": 20, "3 eV": 12, "5 eV": 5.7}, "plasmonic_quality_−ε1/ε2_at_633_nm": 0.23, "colour_CIELAB": {"L*": 80, "a*": 1, "b*": 6, "C*": 6}, "sunlight_absorbed_by_an_opaque_piece_percent": 41, "daylight_through_a_10_nm_film_percent": 26, "width_of_hyperbolic_range_eV": 0.0, "absorption_of_a_small_sphere_in_water_um2_per_um3": {"400 to 700 nm": 18, "700 to 1350 nm": 5.1}, "mean_interband_ε2_from_800_to_2500_nm": 29}, "structure": {"cell": {"a": 3.846, "b": 13.106, "c": 7.634}, "sites": [["Y", "2a", 0, 0, 0], ["Y", "4d", 0, 0.2085, 0.393], ["Ag", "2a", 0, 0, 0.6137], ["Au", "4e", 0.5, 0.1683, 0.0951], ["Zn", "4e", 0.5, 0.1312, 0.726], ["In", "2b", 0.5, 0, 0.3466]], "relaxed_in": "r²SCAN", "starting_structure": "a calculated one from the Open Quantum Materials Database"}, "ground_state": {"method": "r²SCAN", "program": "dft", "energy_above_hull_meV_per_atom": 7, "magnetic_order": "none"}, "notes_on_the_results": {"notes": ["The free electrons' plasma energy is 3.97 eV (5.5 along a, 2.8 along b and 3.1 along c). The plasmon is given for light polarised along a, where the crystal conducts best. That polarisation's ε₁ first rises through zero at 6.95 eV, but with an ε₂ of 3.5 that is too damped to count as a plasmon. With such a loss a zero counts only if its width is under a fifth of its energy, and this one's width is 6.76 eV. The lowest zero that is sharp, or has little loss, is the plasmon at 12.70 eV.", "Up to 8 eV, the mean ε₂ of the transitions between bands has a local peak of 4.4 at 7.2 eV. For light polarised along a, the ε₂ of the transitions between bands is already over 1 at 0.3 eV, the lowest energy that is looked at, so no onset is given. A clear window, in which it stays under 1 just above the plasmon, is looked for only where the plasmon lies under 5 eV.", "At 633 nm, by axis, ε is −9.2 + 15i along a, 0.16 + 19i along b and −5.9 + 30i along c. Depending on the polarisation, it reflects 64% along a, 53% along b and 63% along c, a contrast of 11 points.", "The absorption of a small sphere of it in water has no strong, clear peak between 0.5 and 5 eV, but rises to 82 μm² per μm³ by 5 eV. The sphere's plasmon needs ε₁ near −3.5 and a small ε₂.", "From 0.55 eV to 1.84 eV, ε₁ is negative for one polarisation and positive for another, and that is the widest of several such stretches. But to count as hyperbolic it has to be larger in size than ε₂ in both, and no such range is 0.05 eV wide. Within that stretch it comes nearest at 0.84 eV, where ε is −34 + 27i along a, 12 + 35i along b and 5.9 + 54i along c."]}, "run_times": {"this_property": ["r²SCAN single point with independent-particle optics (9 atoms, 360 k-points, 90-point k-mesh for the optics, 136 bands, k·p interpolation between the k-points): 2.0 min on 4 vCPUs (AMD EPYC)."]}}